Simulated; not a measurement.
{"series": "on several surfaces: first Zr(NEtMe)₄ binds at X–H and loses NEtMe as HNEtMe; then the grafted group loses NEtMe as HNEtMe to another X–H; and in this step the grafted group loses NEtMe as HNEtMe to another X–H", "what_changes": "the surface", "about": "These values are gathered from the members' own records, and the series may have further members that aren't given here. A pair of members is compared in the methods that have both. The methods disagree on it if two put it in opposite orders, each by more than any stated margin, and it's otherwise too close to tell if one is within that margin. Signs are counted likewise. A percentage is null where the mean size is within the margin. Agreement between methods doesn't show that they're right.", "quantities": [{"quantity": "the barrier from the lowest earlier minimum on the surface to the saddle, in eV", "methods_and_checks": [{"for": ["amorphous SiO₂ with 4.1 OH per nm²"], "about": "Plane-wave PAW DFT on slabs in VASP 6.6.1, with no zero-point terms. A learned potential proposed the structures, r²SCAN+rVV10 converged them, and any other method is a single point on those. This sort of step missed our check against measurements. Against 4 measured apparent activation energies, of silanes with silica's OH and of water with Al–CH₃, with zero-point terms added, r²SCAN+rVV10 was off by 0.27 eV on average (31% of their mean size), and too low in 2. On the same structures the error was 0.26 eV (30%) in HSE06-D3(BJ), 0.28 eV (33%) in rev-vdW-DF2, 0.48 eV (56%) in RPBE. Of 5 differences over 0.3 eV between those cases, r²SCAN+rVV10 had the right sign in 3, and was off by 0.45 eV (55%) on average. One reference was measured in supercritical CO₂, and one is our slope through two measured rates. No barrier of a metal precursor, or on a nitride, was checked. As a rough test of energies, one molecule's ligand exchanges in r²SCAN+rVV10 released this share of a whole cycle's measured heat, which includes the film's condensation: 72% for Al₂O₃. These checks, and any counts of repeated searches, are from calculations in our DFT code, another code. On our DFT code's structures for 81 cases, VASP's barriers and energies differed from that code's by a mean 0.016 eV in r²SCAN+rVV10 (1.4% of their mean size), by 0.009 eV or less in HSE06-D3(BJ) and RPBE (under 1%), and by 0.031 eV in rev-vdW-DF2 (3%). In the 38 quickest of 64 cases that were repeated whole, r²SCAN+rVV10's values differed by a median 0.013 eV (1%). But three of those searches ended with another path or site, and had values up to fourfold, or 1.5 eV, apart. RPBE has no dispersion term, so can put a state that dispersion binds, as it does a large adsorbed molecule, far too high. The methods' agreement is therefore also counted without it. A value “on a cluster” is a hybrid's on the slab, corrected to the named method on a cluster that is cut from it, and so isn't independent of that hybrid's."}, {"for": ["hydroxylated monoclinic ZrO₂(-111), with 4.5 bridging OH per nm²", "hydroxylated α-Al₂O₃(0001), with 15.3 bridging OH per nm²"], "about": "Plane-wave PAW DFT on slabs in VASP 6.6.1, with no zero-point terms. A learned potential proposed the structures, r²SCAN+rVV10 converged them, and any other method is a single point on those. This sort of step missed our check against measurements. Against 4 measured apparent activation energies, of silanes with silica's OH and of water with Al–CH₃, with zero-point terms added, r²SCAN+rVV10 was off by 0.27 eV on average (31% of their mean size), and too low in 2. On the same structures the error was 0.26 eV (30%) in HSE06-D3(BJ), 0.28 eV (33%) in rev-vdW-DF2, 0.48 eV (56%) in RPBE. Of 5 differences over 0.3 eV between those cases, r²SCAN+rVV10 had the right sign in 3, and was off by 0.45 eV (55%) on average. One reference was measured in supercritical CO₂, and one is our slope through two measured rates. No barrier of a metal precursor, or on a nitride, was checked. As a rough test of energies, one molecule's ligand exchanges in r²SCAN+rVV10 released this share of a whole cycle's measured heat, which includes the film's condensation: 72% for Al₂O₃. These checks, and any counts of repeated searches, are from calculations in our DFT code, another code. On our DFT code's structures for 81 cases, VASP's barriers and energies differed from that code's by a mean 0.016 eV in r²SCAN+rVV10 (1.4% of their mean size), by 0.009 eV or less in HSE06-D3(BJ) and RPBE (under 1%), and by 0.031 eV in rev-vdW-DF2 (3%). In the 38 quickest of 64 cases that were repeated whole, r²SCAN+rVV10's values differed by a median 0.013 eV (1%). But three of those searches ended with another path or site, and had values up to fourfold, or 1.5 eV, apart. RPBE has no dispersion term, so can put a state that dispersion binds, as it does a large adsorbed molecule, far too high. The methods' agreement is therefore also counted without it."}], "members": [{"member": "amorphous SiO₂ with 4.1 OH per nm²", "note": "No saddle was found, and the barrier is unknown."}, {"member": "hydroxylated monoclinic ZrO₂(-111), with 4.5 bridging OH per nm²", "note": "Its own record lists a doubt. Its step draws two distant sites together, and its energies may be far lower at a closer pair. Its largest rise ends at a product far above its lowest.", "r²SCAN+rVV10": 0.69, "HSE06-D3(BJ)": 0.66, "rev-vdW-DF2": 0.63, "RPBE": 0.74}, {"member": "hydroxylated α-Al₂O₃(0001), with 15.3 bridging OH per nm²", "r²SCAN+rVV10": 0.1, "HSE06-D3(BJ)": 0.11, "rev-vdW-DF2": 0.08, "RPBE": 0.13}], "agreement": {"margin": 0.03, "all methods but RPBE": {"on_each_member's_sign": {"agree": 2, "disagree": 0}, "on_each_pair's_order": {"agree": 1, "disagree": 0}}, "all methods": {"on_each_member's_sign": {"agree": 2, "disagree": 0}, "on_each_pair's_order": {"agree": 1, "disagree": 0}}, "HSE06-D3(BJ) against r²SCAN+rVV10": {"on_each_member's_sign": {"agree": 2, "disagree": 0}, "on_each_pair's_order": {"agree": 1, "disagree": 0}, "mean_difference": -0.01, "mean_absolute_difference_as_percent_of_the_mean_size": 5.1, "mean_absolute_difference_in_changes_between_members_as_percent_of_their_mean_size": 6.8}, "rev-vdW-DF2 against r²SCAN+rVV10": {"on_each_member's_sign": {"agree": 2, "disagree": 0}, "on_each_pair's_order": {"agree": 1, "disagree": 0}, "mean_difference": -0.04, "mean_absolute_difference_as_percent_of_the_mean_size": 10.1, "mean_absolute_difference_in_changes_between_members_as_percent_of_their_mean_size": 6.8}, "RPBE against r²SCAN+rVV10": {"on_each_member's_sign": {"agree": 2, "disagree": 0}, "on_each_pair's_order": {"agree": 1, "disagree": 0}, "mean_difference": 0.04, "mean_absolute_difference_as_percent_of_the_mean_size": 10.1, "mean_absolute_difference_in_changes_between_members_as_percent_of_their_mean_size": 3.4}}}, {"quantity": "the largest rise on the whole way from the reactants to the products, any desorption included, in eV", "methods_and_checks": [{"for": ["amorphous SiO₂ with 4.1 OH per nm²"], "about": "Plane-wave PAW DFT on slabs in VASP 6.6.1, with no zero-point terms. A learned potential proposed the structures, r²SCAN+rVV10 converged them, and any other method is a single point on those. This sort of step missed our check against measurements. Against 4 measured apparent activation energies, of silanes with silica's OH and of water with Al–CH₃, with zero-point terms added, r²SCAN+rVV10 was off by 0.27 eV on average (31% of their mean size), and too low in 2. On the same structures the error was 0.26 eV (30%) in HSE06-D3(BJ), 0.28 eV (33%) in rev-vdW-DF2, 0.48 eV (56%) in RPBE. Of 5 differences over 0.3 eV between those cases, r²SCAN+rVV10 had the right sign in 3, and was off by 0.45 eV (55%) on average. One reference was measured in supercritical CO₂, and one is our slope through two measured rates. No barrier of a metal precursor, or on a nitride, was checked. As a rough test of energies, one molecule's ligand exchanges in r²SCAN+rVV10 released this share of a whole cycle's measured heat, which includes the film's condensation: 72% for Al₂O₃. These checks, and any counts of repeated searches, are from calculations in our DFT code, another code. On our DFT code's structures for 81 cases, VASP's barriers and energies differed from that code's by a mean 0.016 eV in r²SCAN+rVV10 (1.4% of their mean size), by 0.009 eV or less in HSE06-D3(BJ) and RPBE (under 1%), and by 0.031 eV in rev-vdW-DF2 (3%). In the 38 quickest of 64 cases that were repeated whole, r²SCAN+rVV10's values differed by a median 0.013 eV (1%). But three of those searches ended with another path or site, and had values up to fourfold, or 1.5 eV, apart. RPBE has no dispersion term, so can put a state that dispersion binds, as it does a large adsorbed molecule, far too high. The methods' agreement is therefore also counted without it. A value “on a cluster” is a hybrid's on the slab, corrected to the named method on a cluster that is cut from it, and so isn't independent of that hybrid's."}, {"for": ["hydroxylated monoclinic ZrO₂(-111), with 4.5 bridging OH per nm²", "hydroxylated α-Al₂O₃(0001), with 15.3 bridging OH per nm²"], "about": "Plane-wave PAW DFT on slabs in VASP 6.6.1, with no zero-point terms. A learned potential proposed the structures, r²SCAN+rVV10 converged them, and any other method is a single point on those. This sort of step missed our check against measurements. Against 4 measured apparent activation energies, of silanes with silica's OH and of water with Al–CH₃, with zero-point terms added, r²SCAN+rVV10 was off by 0.27 eV on average (31% of their mean size), and too low in 2. On the same structures the error was 0.26 eV (30%) in HSE06-D3(BJ), 0.28 eV (33%) in rev-vdW-DF2, 0.48 eV (56%) in RPBE. Of 5 differences over 0.3 eV between those cases, r²SCAN+rVV10 had the right sign in 3, and was off by 0.45 eV (55%) on average. One reference was measured in supercritical CO₂, and one is our slope through two measured rates. No barrier of a metal precursor, or on a nitride, was checked. As a rough test of energies, one molecule's ligand exchanges in r²SCAN+rVV10 released this share of a whole cycle's measured heat, which includes the film's condensation: 72% for Al₂O₃. These checks, and any counts of repeated searches, are from calculations in our DFT code, another code. On our DFT code's structures for 81 cases, VASP's barriers and energies differed from that code's by a mean 0.016 eV in r²SCAN+rVV10 (1.4% of their mean size), by 0.009 eV or less in HSE06-D3(BJ) and RPBE (under 1%), and by 0.031 eV in rev-vdW-DF2 (3%). In the 38 quickest of 64 cases that were repeated whole, r²SCAN+rVV10's values differed by a median 0.013 eV (1%). But three of those searches ended with another path or site, and had values up to fourfold, or 1.5 eV, apart. RPBE has no dispersion term, so can put a state that dispersion binds, as it does a large adsorbed molecule, far too high. The methods' agreement is therefore also counted without it."}], "members": [{"member": "amorphous SiO₂ with 4.1 OH per nm²", "note": "No saddle was found, and the barrier is unknown."}, {"member": "hydroxylated monoclinic ZrO₂(-111), with 4.5 bridging OH per nm²", "note": "Its own record lists a doubt. Its step draws two distant sites together, and its energies may be far lower at a closer pair. Its largest rise ends at a product far above its lowest.", "r²SCAN+rVV10": 1.74, "HSE06-D3(BJ)": 1.75, "rev-vdW-DF2": 1.59, "RPBE": 0.88}, {"member": "hydroxylated α-Al₂O₃(0001), with 15.3 bridging OH per nm²", "r²SCAN+rVV10": 0.86, "HSE06-D3(BJ)": 0.81, "rev-vdW-DF2": 0.8, "RPBE": 0.13}], "agreement": {"margin": 0.03, "all methods but RPBE": {"on_each_member's_sign": {"agree": 2, "disagree": 0}, "on_each_pair's_order": {"agree": 1, "disagree": 0}}, "all methods": {"on_each_member's_sign": {"agree": 2, "disagree": 0}, "on_each_pair's_order": {"agree": 1, "disagree": 0}}, "HSE06-D3(BJ) against r²SCAN+rVV10": {"on_each_member's_sign": {"agree": 2, "disagree": 0}, "on_each_pair's_order": {"agree": 1, "disagree": 0}, "mean_difference": -0.02, "mean_absolute_difference_as_percent_of_the_mean_size": 2.3, "mean_absolute_difference_in_changes_between_members_as_percent_of_their_mean_size": 6.8}, "rev-vdW-DF2 against r²SCAN+rVV10": {"on_each_member's_sign": {"agree": 2, "disagree": 0}, "on_each_pair's_order": {"agree": 1, "disagree": 0}, "mean_difference": -0.105, "mean_absolute_difference_as_percent_of_the_mean_size": 8.1, "mean_absolute_difference_in_changes_between_members_as_percent_of_their_mean_size": 10.2}, "RPBE against r²SCAN+rVV10": {"on_each_member's_sign": {"agree": 2, "disagree": 0}, "on_each_pair's_order": {"agree": 1, "disagree": 0}, "mean_difference": -0.795, "mean_absolute_difference_as_percent_of_the_mean_size": 61.2, "mean_absolute_difference_in_changes_between_members_as_percent_of_their_mean_size": 14.8}}}, {"quantity": "the reaction energy, in eV"}]}